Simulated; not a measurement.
{"formula": "Cs2Li2PuTe4", "space_group": "C2/m", "property": "Bader charges", "method": {"name": "r²SCAN+rVV10, with Bader's analysis of the density", "program": "our DFT code", "known_error": "In our tests on over 100 crystals, our DFT code's and VASP's mean charges of an element differed by 0.01 e in the median, and by about 0.3 e at most, in perchlorates, where our DFT code's match a calculation with all the electrons."}, "notes": ["Sites are numbered by element in the order of the structure's list, and are given only where an element's atoms differ by 0.05 e or more.", "A Bader charge is not an oxidation state: in a salt it's usually smaller, and in an alloy it also counts how the atoms share the space.", "Our own script averages the atoms' charges, and gives any maximum of the density on a bond between two like atoms of a non-metal or metalloid to those atoms.", "The values leave out spin–orbit coupling.", "The remaining notes are on the crystal's structure and ground state.", "A partly filled 5f shell has several states in r²SCAN, and a calculation can end in one that is up to 0.1 eV per atom above the lowest, with another gap and another ranking of the magnetic orders.", "r²SCAN+rVV10 can choose the wrong magnetic order, or give one to a crystal that really has none."], "caution": "The crystal's structure or ground state is in some doubt; see the notes after the results.", "values": {"mean_charges_e": {"Cs": 0.76, "Li": 0.87, "Pu": 1.65, "Te": -1.23}, "charges_of_unlike_sites_e": {"Te1": -1.32, "Te2": -1.14}, "mean_basin_volumes_Å3": {"Cs": 39.9, "Li": 4.0, "Pu": 22.4, "Te": 51.6}}, "structure": {"cell": {"a": 16.695, "b": 4.625, "c": 8.696, "beta": 108.82}, "sites": [["Cs", "4i", 0.1366, 0, 0.5643], ["Li", "4i", 0.32, 0, 0.0152], ["Pu", "2a", 0, 0, 0], ["Te", "4i", 0.1918, 0, 0.1642], ["Te", "4i", 0.4848, 0, 0.2265]], "relaxed_in": "r²SCAN+rVV10", "starting_structure": "a calculated one from the Alexandria database"}, "ground_state": {"method": "r²SCAN+rVV10", "program": "our DFT code", "energy_above_hull_meV_per_atom": 6, "magnetic_order": "antiferromagnetic"}, "notes_on_the_results": {"notes": ["The remaining notes are on the crystal's structure and ground state.", "The ground state's moments on plutonium are the spins alone, without the orbital moments that spin–orbit coupling brings. The real moments on plutonium, and their order, may be quite different, or they may vanish.", "In r²SCAN+rVV10, a gap as narrow as this crystal's is often half the real one, or less."]}, "run_times": {"this_property": ["Our DFT code, r²SCAN+rVV10 single point with Bader charges (18 atoms, 64 k-points, spin-polarised): 3.8 min on 16 vCPUs (Intel Xeon)."]}}